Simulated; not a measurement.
{"formula": "LiNpO2(PO4)", "space_group": "P-1", "property": "relaxed structure and formation energy", "method": {"name": "r²SCAN", "program": "dft", "known_error": "On compounds of Pa to Cm in our tests, with or without rVV10, it missed over 50 measured formation enthalpies by 0.07 to 0.08 eV per atom and 147 volumes by 2.2% on average."}, "notes": ["DFT took every step of the relaxation. No distortion of lower symmetry was looked for, except any that an order of spins or orbitals brings, so the crystal may be unstable against one.", "The values with spin–orbit coupling rest on a further run, with no atom moved and the spins started along c. All the others leave it out. With Pa to Cm we haven't tested the coupling's effect on the formation energy against measurement, and it can differ much between functionals and between programs.", "The hull is built from a list of measured and predicted phases of these elements, in the same method. Most of those were relaxed by a learned potential and then loosely by DFT, which in a few left the potential's cell as it was.", "In our tests the cohesive energies of Th to Cm missed by up to 1 eV per atom.", "A label such as Np1 counts that element's sites, in the structure's order.", "The formation energy is relative to bcc Li, α-Np, black P (measured enthalpies usually start from red P or else from white P, which lies higher) and O₂ molecules.", "Our list of phases has no other structure of this formula, so none was compared.", "A partly filled 5f shell has several states in r²SCAN, and a calculation can end in one that is up to 0.1 eV per atom above the lowest, with another gap and another ranking of the magnetic orders.", "The moments on neptunium are the spins alone, without the orbital moment, which opposes the spin and is usually as large or larger. The real moments on neptunium, and their order, may be quite different, or they may vanish.", "Neptunium has no stable isotope, so this crystal is radioactive.", "With spin–orbit coupling a gap in r²SCAN is usually too narrow, so it needn't be nearer the real one than the gap without.", "r²SCAN can choose the wrong magnetic order, or give one to a crystal that really has none."], "caution": "Some of these results are doubtful; see the notes after them.", "values": {"formation_energy_eV_per_atom": -2.745, "energy_above_hull_meV_per_atom": 0, "cohesive_energy_eV_per_atom": 5.67, "band_gap_eV": 1.36, "gap_is_direct": true, "least_direct_gap_eV": 1.36, "density_g_per_cm3": 5.12, "volume_Å3_per_atom": 13.36, "magnetic_order": "ferromagnetic", "kind_of_order_is_decided_in_this_method": false, "net_moment_μB_per_formula_unit": 1.0, "formation_energy_with_spin_orbit_eV_per_atom": -2.758, "band_gap_with_spin_orbit_eV": 1.1, "dimensions_of_bonding": 3, "is_polar": false, "nearest_neighbours_Å": {"P–O": 1.53, "Np–O": 1.77, "Li–O": 2.01}, "neighbours": {"Li": "5 O at 2.01 to 2.25 Å", "Np1 and Np2": "6 O (2 at 1.77 and 4 at 2.22 to 2.35 Å, the nearest two 180° apart) [NpO₆ octahedron, uneven bonds, angles 82 to 98°]", "P": "4 O (1 at 1.53, 1 at 1.54 and 2 at 1.55 Å)", "O1 and O3": "1 Np at 1.77 Å and 1 Li at 2.01 to 2.25 Å", "O2, O4 and O5": "1 P at 1.54 to 1.55 Å, 1 Li at 2.06 to 2.18 Å and 1 Np at 2.27 to 2.35 Å", "O6": "1 P at 1.53 Å and 1 Np at 2.22 Å"}, "shortest_distances_of_other_pairs_Å": {"Li–Np": 3.18}, "lowest_mixture_of_other_formulas": [{"formula": "NpO(PO4)", "space_group": "P-1", "share_of_atoms": 0.518, "formation_energy_eV_per_atom": -2.887, "structure_is_by_analogy": true}, {"formula": "Li3PO4", "space_group": "Pmn2_1", "share_of_atoms": 0.296, "formation_energy_eV_per_atom": -2.588, "structure_is_from": "the Materials Project"}, {"formula": "NpO3", "space_group": "I4/mcm", "share_of_atoms": 0.148, "formation_energy_eV_per_atom": -2.971, "structure_is_by_analogy": true}, {"formula": "O2", "space_group": "C2/m", "share_of_atoms": 0.037, "formation_energy_eV_per_atom": -0.028, "structure_is_from": "the Materials Project"}], "energy_above_that_mixture_meV_per_atom": -40}, "structure": {"cell": {"a": 4.954, "b": 5.17, "c": 9.788, "alpha": 89.75, "beta": 82.23, "gamma": 75.64}, "sites": [["Li", "2i", 0.0631, 0.5515, 0.225], ["Np", "1a", 0, 0, 0], ["Np", "1h", 0.5, 0.5, 0.5], ["P", "2i", 0.4216, 0.9818, 0.2581], ["O", "2i", 0.1715, 0.5211, 0.6022], ["O", "2i", 0.2172, 0.1486, 0.1655], ["O", "2i", 0.2171, 0.6761, 0.0145], ["O", "2i", 0.2857, 0.1307, 0.8267], ["O", "2i", 0.3057, 0.7492, 0.3194], ["O", "2i", 0.4474, 0.1638, 0.3753]], "relaxed_in": "r²SCAN", "before_relaxation": {"source": "a guess, made by putting other elements into another crystal's structure, and relaxing or resizing it with learned potentials", "space_group": "P-1", "cell": {"a": 4.964, "b": 5.199, "c": 9.662, "alpha": 89.49, "beta": 82.36, "gamma": 76.16}, "sites": [["Li", "2i", 0.0722, 0.5513, 0.2232], ["Np", "1a", 0, 0, 0], ["Np", "1h", 0.5, 0.5, 0.5], ["P", "2i", 0.4185, 0.9874, 0.2592], ["O", "2i", 0.1714, 0.525, 0.6071], ["O", "2i", 0.2155, 0.1512, 0.1647], ["O", "2i", 0.2172, 0.6774, 0.0193], ["O", "2i", 0.2897, 0.1194, 0.8251], ["O", "2i", 0.3052, 0.7533, 0.3202], ["O", "2i", 0.4377, 0.1698, 0.3778]]}}, "notes_on_the_results": {"notes": ["The lowest orders that were compared lie within 1 meV per magnetic atom of each other, so in this method the crystal would order only below about 10 K, if at all, unless other pairs of spins couple more strongly.", "Through its 5 O, Li shares an edge with 1 Np, and corners with 3 Np and 3 P. Through its 6 O, Np1 shares edges with 2 Li, and corners with 2 Li and 4 P. Through its 6 O, Np2 shares corners with 4 Li and 4 P. Through its 4 O, P shares corners with 3 Li and 4 Np.", "The relaxed crystal is itself among the listed phases, one built by analogy with a form of LiUAsO₆.", "The magnetic order is undecided, since the lowest states are too close to rank with confidence.", "The gap depends on the order: in r²SCAN and on the same k-points, another state, with opposed spins and no net moment, has a gap that is 0.09 eV wider.", "The band gap is direct, at the zone-boundary point k = (0, 0.5, −0.5). Both edges of the gap belong to the majority spin. r²SCAN puts the filled 5f levels of neptunium too high and the empty ones too low, so the real gap may be much wider than r²SCAN's, as it was by 1.5 to 2 eV in our tests of three dioxides. Here k is in the reciprocal axes of the conventional cell."]}, "run_times": {"relaxation_and_ground_state": ["The learned potential PET-OMat, first guess at the structure, which DFT may not use (18 atoms): 16 s on 4 vCPUs (AMD EPYC).", "r²SCAN single point, 61 runs (spin-polarised): from 8 s (18 atoms, 32 k-points, light settings) to 2.0 min (18 atoms, 168 k-points) on 16 vCPUs, summing to 43 min.", "r²SCAN single point, 8 runs (18 atoms, light settings): from 21 s (24 k-points) to 61 s (32 k-points, spin-polarised) on 4 vCPUs (Intel Xeon), summing to 6.1 min.", "r²SCAN relaxation, 3 runs (18 atoms, spin-polarised): from 48 s (24 k-points, 5 steps) to 5.7 min (40 k-points, 16 steps) on 16 vCPUs, summing to 7.3 min.", "r²SCAN single point with band energies, 3 runs (18 atoms, spin-polarised): from 22 s (24 k-points, bands at 14 k-points) to 1.7 min (168 k-points, bands at 143 k-points) on 16 vCPUs, summing to 2.6 min.", "r²SCAN+SOC single point with band energies, 2 runs (18 atoms, 24 k-points): 1.7 min (bands at 14 k-points) and 24 min (with a search for the band edges over many further k-points) on 16 vCPUs (Intel Xeon).", "Together these used 21 vCPU-hours."]}}